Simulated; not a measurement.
{"formula": "SrY2O4", "space_group": "Fd-3m", "property": "point defect", "of": {"defect": "La on Sr's site"}, "method": {"name": "r²SCAN supercell at one k-point, searched from several starting structures in PBEsol, corrected for its size, and set against HSE06's band edges", "program": "VASP 6.6.1, with our DFT code for the band edges and the permittivity, and pydefect 0.10.1 for the correction"}, "notes": ["Charges from +1 to −1 were calculated, in a supercell of 56 atoms whose images lie 9.8 Å apart. There, at one mean-value k-point, away from Γ, VASP relaxed nine defect structures with PBEsol, and then, with r²SCAN, the best at each charge that the defect held. A relaxation stops, often at its first step in the second functional, once it is predicted to gain under 4 meV more in the first or 8 meV in the second, and that gain is counted. One that runs out of steps may have up to 50 meV left. The size correction (after Kumagai and Oba) uses a static permittivity of 13.0.", "The remaining notes are on the crystal's structure and ground state.", "The gap in r²SCAN is typically 20 to 30% too narrow, by our tests."], "caution": "Some of these results are doubtful; see the notes after them.", "structure": {"origin_choice": 2, "cell": {"a": 9.78}, "sites": [["Sr", "8a", 0.125, 0.125, 0.125], ["Y", "16d", 0.5, 0.5, 0.5], ["O", "32e", 0.2669, 0.2669, 0.2669]], "relaxed_in": "r²SCAN", "starting_structure": "a calculated one from the Open Quantum Materials Database"}, "values": {"host_band_gap_eV": 5.28, "stable_charges": [1, 0], "further_charges_may_be_stable": true, "transition_levels": [{"charges": "+1/0", "above_valence_band_eV": null, "below_conduction_band_eV": null}], "formation_energy_with_fermi_level_at_valence_band_top_eV": {"+1": -4.24, "0": null}, "formation_energy_with_fermi_level_in_mid_gap_eV": -1.6, "growth_for_these_energies": {"favours_the_defect": "most", "chemical_potentials_from_elements_at_0_K_eV": {"La": -0.28, "Sr": 0.0}, "in_equilibrium_with": ["the phases into which the crystal would decompose, in its place", "elemental Sr", "solid SrO from the Materials Project", "solid La₂O₃ from the Materials Project"]}, "unpaired_electrons": {"+1": 0, "0": 1}}, "ground_state": {"method": "r²SCAN", "program": "our DFT code", "energy_above_hull_meV_per_atom": 26, "magnetic_order": "none"}, "notes_on_the_results": {"notes": ["Aligned by the mean electrostatic potential, HSE06's valence-band top lies 0.72 eV below r²SCAN's, and its conduction-band bottom 0.19 eV above r²SCAN's, whose gap is 4.36 eV with the supercell's settings. Unless it is said below, a deep level stays put while those edges move, so its depth changes by that edge's shift.", "It isn't known whether the defect can turn negative.", "At a charge of +1, it has 4 O at 2.31 Å, where Sr had 4 O at 2.40 Å. At a charge of 0 the defect has the localised electron. 64% of its orbital is on one La. The La's 4 bonds to O, of 2.31 Å, lengthen by 0.05 Å.", "These energies put the crystal 16 meV per atom above its competing phases of other formulas, which is within the functional's error, so it is taken as level with them, which narrows the chemical potentials' range or fixes them.", "The following capture's numbers are only for information, and aren't settled, since the energy of one of its two charges isn't. At a charge of 0 the defect can capture a hole from the valence-band top, which frees 4.63 eV. The atoms then move, by 0.9 amu^½ Å in mass-weighted distance, and give 0.59 eV to phonons, so the emission peaks at 4.04 eV. Of that relaxation, 0.39 eV is the correction for the cell's size, mostly for the ions' polarisation beyond it. The motion and its forces are only those within the cell. By the forces that set off that motion, the phonons' mean energy is 61 meV, and so the Huang–Rhys factor is 9.6. That makes the band 0.45 eV wide at half its height in the cold, and 0.49 eV at 300 K. The two states' parabolas cross 6.9 eV up, which is the classical barrier to capture without light. Any error in HSE06's gap passes into these energies.", "Where La has a partly filled d or f shell, its levels are less sure, since r²SCAN misplaces such a shell. At a charge of −1 the extra electrons spread widely from each of the search's usual starting structures that settled in PBEsol, whose conduction band lies too low. So three distorted starting structures were relaxed again at a k-point where that band lies 0.78 eV higher. None gave a settled structure with those electrons localised in the gap. A DX centre isn't ruled out.", "At a charge of 0 the electron settles on La, whose empty 4f levels r²SCAN puts too low, so that charge's energy and levels aren't settled.", "These numbers aren't settled, and are only for information. With the Fermi level at the valence-band top, the formation energy came out at 0.39 eV at a charge of 0. A localised carrier's energy is from an orbital of the distorted cell without it, and moves with its band edge from r²SCAN to HSE06. Counted from the valence-band top, the runs put the level (+1/0) at 4.63 eV.", "O₂ is taken as no richer than at 1000 K and 1 bar, and all else is at 0 K. With the Fermi level less than 4.24 eV above the valence-band top its energy is below zero, so it would form until it had pushed the Fermi level back.", "Only the nearest neighbours are listed, so longer bonds may be left out. HSE06 often makes so wide a gap too narrow, by a few tenths of an eV or, in the widest, by over 2 eV, so levels may lie further from one edge or both than is given, and one just inside the true gap may be missed. The edges' error also passes into the formation energies of charged states, and of those with a shallow or localised carrier.", "The remaining notes are on the crystal's structure and ground state.", "The crystal lies 26 meV per atom above another structure of this formula, a measured one (COD 2002282) in space group Pnma."], "on_the_method": {"known_error": "Twenty donors' levels were 0.15 eV from measured ones on average, but the seven deeper than 0.1 eV were 0.4 off and the worst 1.4; formation energies were 0.5 eV off for Schottky and Frenkel pairs, nearly all in halides, and a like calculation of neutral oxygen vacancies was 0.8 eV off."}}, "run_times": {"this_property": ["Our DFT code, r²SCAN single point (14 atoms, 4×4×4 k-mesh): 7 s on 4 vCPUs (AMD EPYC).", "Our DFT code, HSE06 single point with band energies (14 atoms, 3×3×3 k-mesh, bands at 1 k-point): 18 s on 16 vCPUs (AMD EPYC).", "Our DFT code, r²SCAN single point with band energies (14 atoms, 5×5×5 k-mesh, bands at 4 k-points): 9 s on 4 vCPUs (AMD EPYC).", "Our DFT code, r²SCAN DFPT Γ-point phonons, permittivity and Born charges with their ground state (14 atoms, 4×4×4 k-mesh, further k-points of its own for the field's response): 29 s on 16 vCPUs (AMD EPYC).", "pydefect, finite-size charge corrections, 14 runs: 2 s each on 4 vCPUs (Intel Xeon), summing to 28 s.", "Its runs, timed or not, include those on the perfect crystal, and any on an element, but not those behind its hull of competing phases."]}}